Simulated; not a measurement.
{"film": "Ru", "face": "Ru(0001)", "precursor": "Ru(MeCp)2", "co_reactants": ["O3", "H2"], "abbreviations": {"MeCpH": "1-methylcyclopentadiene, C6H8", "MeCp": "methylcyclopentadienyl, C6H7"}, "about": "A calculated cycle of thermal atomic layer deposition (ALD), in growth on one face of the film itself, so it says nothing of nucleation on another material. Its values are calculated, and use a measurement only where they say so. The precursor and the process may never have been tried, and volatility wasn't calculated. * marks an adsorbed species, (g) a gas and (s) a solid. Formulas show which atoms are joined, and no multiple bonds.", "caveat": "In rev-vdW-DF2's tests of this slab with Cl, CO and an adatom, a finer k-mesh than the energies' moved an energy of adsorption by up to 0.01 eV (0.5%), a wider cell (where the site was the same) by 0.01 eV (0.6%), and more held layers by 0.07 eV (3.3%), where the percentages are of those energies' mean size.", "series": ["Thermal ALD on Ru(0001) with O3 and then H2, in which the metal's precursor changes", "Thermal ALD on Ru(0001) from Ru(MeCp)2, in which the co-reactant changes", "Thermal ALD from Ru(MeCp)2 and O3 and then H2, in which the film or its face changes"], "conditions": "Ru(MeCp)2 at 10 Pa for 2 s, then O3 at 100 Pa for 10 s, then H2 at 100 Pa for 10 s, each followed by 5 s in vacuum.", "method": {"slab": "The slab was cut from the crystal at rev-vdW-DF2's lattice (a = 2.711, c = 4.276 Å), and is 6.4 Å thick, with its lowest 50% of atoms held.", "dft": "Plane-wave PAW DFT in our DFT code. Each adsorbed fragment and each step was calculated alone on a slab about 11 to 14 Å wide. Learned potentials proposed poses and paths, and rev-vdW-DF2 gave the structures and the adsorbates' harmonic vibrations. r²SCAN+rVV10, optB88-vdW and RPBE are single points on those. optB88-vdW is close kin to rev-vdW-DF2, so their agreement shows little. RPBE has no dispersion, and can leave a molecule unbound on those structures, which acts as a false barrier to its landing, so its kinetics means little for bulky precursors.", "network": "The steps were listed by rule: the loss of each ligand, the scissions of small fragments, chosen transfers of H and of ligands, and the ways to volatile products. A step outside that list may be faster. A metal complex or silane that any of our cycles doses is taken only in the pose in which it lands, even where a step makes it on the face. Some have a form that is lower by 0.2 to about 2 eV, so such a step can be far too slow. A larger ligand breaks down only by the one or two routes that a rough search with the learned potential PET-MAD found easiest, and takes H in one order. That choice matters: for one Ru precursor, adding other cycles' carbon fragments cut the growth 7 to 600 times, and the precursor's own deposition thousands of times.", "rates": "Harmonic transition-state theory, on the adsorbates' own modes less a saddle's lowest, with those under 50 cm⁻¹ raised to that, and ideal gases with their full entropy. There's no tunnelling, and equivalent paths count once. Diffusion and a molecule's landing in its adsorbed state are assumed to have no barrier. An atom joins or leaves a solid, with no barrier, as a bare adatom. On a flat face a lone one usually lies well above the solid, so the last ligand may leave more easily at a real step or island. A metal atom can also do so with one of the face's O, as at a kink, and in a further run with one halogen. Either can give etching, which may or may not be real. Where DFT's layers of a compound film's own elements, or of Al or Zn, gather into islands, atoms also pass straight between those and the solids, which can speed etching as well as growth, though a step's values are a lone adatom's. Other atoms first have to leave theirs.", "simulation": "Our own mean-field rate equations, with 15 sites a nm² and nothing fitted to measurements, ran from the clean face for up to 100 cycles. Residues can go on building up for thousands, so even a growth that isn't marked as still changing may later fall, or stop. By-products never return, one with a metal, Si or B but no C or H leaves no faster than its vapour pressure in that functional allows (where it isn't also a reactant, and the calculated solids and 100 Pa of O2 can make it up; RPBE's is often many powers of ten above the others', and can give false etching), and the face keeps its structure. In a cycle, residues stay on top and block the face, and a solid that their chemical potentials favour is only noted. The precursor was also run by itself, on the steps that all its cycles on this face share, and once more with its metal's carbides, nitrides, oxides and phosphides free to grow and one atomic layer of the film within reach. Any carbon of its own can also become graphite, with no barrier, in a third such run, and in no other. In those three its own O, and its N except on a nitride, are crowded as its other fragments are. No other solid has a surface of its own, so the model can miss the growth of an oxide that ends a real window. The cycles ended sooner only where they repeated exactly, or were very slow to integrate. Any others are marked as still changing if their deposit varied by over 5% plus 0.005 atoms a nm² in the last 30, unless they swing. A swing's mean can depend on the time steps. Bare foreign adatoms that are under 1e-20 a site name no solid, unless the face also holds islands of them, or bare carbon chains.", "crowding": "A fragment's binding weakens as in DFT's layers of it, or of one with the same two or more atoms other than H, and steeply beyond the densest, which a small cell can make too sharp for a large ligand. Any other, and NH3, is raised by the layer's spreading pressure times its van der Waals footprint, and if it's volatile by at most its binding. Any attraction in DFT's layers is left out, unless single atoms gather into islands. A gas with a calculated vapour pressure counts as volatile above 1e-4 Pa, a sharp switch that can itself start or stop the growth. Only this cycle's own layers lend their curves, so another cycle on this face may crowd the same fragment differently. A molecule that may lie on top of the layer takes almost no room, so one that evaporates slowly can pile up past a layer. A metal complex's saddle is raised as its reactants are, and any other by the mean of its two sides. There are no hydrogen bonds between unlike species, so NH3 and H2O are hindered too much. In 5678 of our rev-vdW-DF2 calculations of a fragment or a saddle in a layer of another, made after this rule was chosen, the mean rise was 0.52 eV, and 0.80 eV by this rule, whose mean error was 0.50 eV (77% of the rises' mean size). 40% of those layers were of O, CO, Cl or F, and 75% on pure metals. A full layer can jam, since a step's products need their whole size in it, which can give a false lack of growth. Growth can be very sensitive to those sizes: making one residue 7% smaller cut one cycle's a hundredfold, and giving fragments that differ only in H their own sizes, in place of one, moved some onsets by over 200 K, in several functionals alike. The model also assumes that H crowds only H, that bare metal atoms crowd only each other, that a co-reactant's own O, N, halogen, Si, B, Al or Zn species crowd only each other (but for O beside a halide or oxide precursor), and that all the rest crowd each other. In DFT's layers those groups do crowd each other. The assumption stands in for a real layer's defects and for reactions on top of it, so the groups' amounts can add up to more than a real face holds. One further run has a single group. Where a layer was calculated in two cells, and its lone fragment binds more strongly in the wider one than in the narrower, that gain is left out, as is any smaller repulsion."}, "checks_against_measurements": ["This model missed our pass mark against published processes (70% of each outcome right, and temperatures within 50 K, better than guessing their median and 75% in order). So did an earlier version, whose cases guided its changes. It ran at its own doses, on flat faces, and is fitted to no case, but wasn't built blind to any. Growth counted, self-limited or not, at any temperature that the paper tried, unless one foreign solid stayed favoured. The figures are rev-vdW-DF2's. Its new cases are too few for a pass. Of 6 processes that grew the metal, it grew it in 3, but all of those are just old cases with one more dose. In 6 that grew an oxide or a nitride, it grew no metal, but nothing else either. For 7 precursors, its temperatures of decomposition were a mean 219 K from the published ones (42% of the absolute temperature; +162 K with its sign), or 120 K (23%; +40 K) if their carbon can become graphite, against 85 K for guessing their median. Many of the published ones are only upper bounds, and one is disputed. On the old cases, which are no test of the changes, it grew the metal in 19 of the 24 that did (RPBE in 4, and rev-vdW-DF2 in 2 if every adsorbate crowds every other), and wrongly in 3 of the 11 that didn't. It was off by 78 K (16%; +58 K) in 18 lowest reported temperatures of growth, against 47 K for guessing, and by 267 K (50%; +255 K) in 8 of decomposition, or 126 K (24%; +37 K) with graphite, against 86 K. Temperatures outside 50 to 650 °C count as those ends, and without graphite 9 of the 15 precursors didn't decompose below 650 °C. Most of the processes that grew the metal burn the ligands of Ru, Rh or Ir, and none confirms the model's growth from a chloride, or of a silicide or an aluminide.", "Against the tabulated enthalpies of 26 whole reactions of 12 precursors (halides, carbonyls and RuO₄), for each molecule of precursor, the mean absolute error was 1.57 eV (47% of the mean size) in rev-vdW-DF2, 1.59 (47%) in r²SCAN+rVV10, 1.94 (57%) in optB88-vdW and 1.76 (52%) in RPBE. Every one was too far uphill in every method, so the methods' spread doesn't show this error. VASP repeated three of them in all but RPBE, and was a further 0.05 to 0.36 eV uphill (2% to 13% of the error). In rev-vdW-DF2, 93 differences between them of over 0.3 eV (5.1 on average) were 15% off, and 95% had the right sign. So rev-vdW-DF2 missed our pass mark (0.5 eV and 15%). For 3 that burn two precursors' ligands, the mean absolute error was 5.53 eV (8.9% of the mean size) in rev-vdW-DF2, 4.46 (7.1%) in r²SCAN+rVV10, 5.67 (9.1%) in optB88-vdW and 4.88 (7.8%) in RPBE. So rev-vdW-DF2 missed our pass mark (the same).", "Against 15 barriers of small molecules on Ru, Rh, Ir and NiAl, derived from measurements (three are those of functionals that match molecular beams, one of them RPBE), the mean absolute error was 0.41 eV (46% of the mean size) in rev-vdW-DF2, 0.50 (55%) in r²SCAN+rVV10, 0.35 (39%) in optB88-vdW and 0.16 (18%) in RPBE. On average rev-vdW-DF2 put the 7 from the gas 0.56 eV (77%) too low, the 5 splittings on the surface 0.29 eV (31%) too low and the 3 recombinations 0.28 eV (22%) too high. In rev-vdW-DF2, 29 differences between them of over 0.2 eV (0.87 on average) were 58% off, and 86% had the right sign. So rev-vdW-DF2 missed our pass mark (0.2 eV and 25%, with differences under 50% off and 85% right in sign). RPBE met it. Trends between faces are barely tested. No measured case had a halogen, a precursor or a large ligand, or was on Mo or a silicide.", "Against 9 binding energies of H, O and small molecules on Ru, Rh and Ir, derived from measurements, the mean absolute error was 0.33 eV (29% of the mean size) in rev-vdW-DF2, 0.49 (43%) in r²SCAN+rVV10, 0.33 (29%) in optB88-vdW and 0.29 (25%) in RPBE. In rev-vdW-DF2, all of them were too strong. RPBE's error is mostly that of NH₃ and two alkanes, which it binds too weakly or not at all. In rev-vdW-DF2, 7 differences between them of over 0.2 eV (0.61 on average) were 25% off, and 100% had the right sign. So rev-vdW-DF2 missed our pass mark (0.2 eV and 25%, with differences under 50% off and 85% right in sign). Trends between faces are barely tested. No measured case had a halogen, a precursor or a large ligand, or was on Mo or a compound."], "this_network": {"fragments": 85, "steps": {"with a saddle": 138, "with no saddle on their lowest proposed path": 4, "with an estimated top": 4, "dropped, since a fragment of theirs falls apart by itself": 1}, "layers": 11}, "how_steps_are_given": "Each functional's list is the reaction energy and the barrier (electronic, in eV), and log10 of the rate constant per second at 200, 300 and 400 °C. All are for the bare face, and count from reactants that lie apart, so crowding changes them. A rate is the constant times each reactant's coverage, and a landing's is for one site at its dose's pressure. The bonds and the prefactor are rev-vdW-DF2's, and the prefactor goes with the electronic barrier at 300 °C. The lists of fastest steps rank only scissions, chosen transfers and desorption, and not additions or most other reverse steps, which may be faster.", "cycle": {"simulation": "rev-vdW-DF2's at 300 °C", "outcome": "self-limited growth", "its last cycle's balance for each Ru atom, to two figures, without traces but with side reactions, which an endless supply of gas can make huge": "Ru(MeCp)2(g) + 1.1e+07 O3(g) + 1.5 H2(g) → Ru(s) + 12 CO2(g) + 1.6e+07 O2(g) + 8.5 H2O(g)", "route": "One closed route along that cycle's net flows, for one unit of Ru. Others run beside it, so its net reaction needn't be the balance. On balance this route takes up no H2.", "net": {"reaction": "Ru(MeCp)2(g) + 31 O3(g) → Ru(s) + 12 CO2(g) + 31 O2(g) + 7 H2O(g)", "electronic energy, and free energy at 200, 300 and 400 °C with each gas at 1 bar, in eV": {"rev-vdW-DF2": [-104.95, -116.85, -119.45, -121.99], "r²SCAN+rVV10": [-119.5, -131.4, -134.01, -136.54], "optB88-vdW": [-106.63, -118.53, -121.14, -123.67], "RPBE": [-109.16, -121.06, -123.67, -126.2]}, "agreement": "The functionals agree on the sign at 300 °C, where they differ by up to 14.56 eV, or 12% of its mean size.", "by_other_methods": {"about": "Enthalpy at 298 K, partly from measurement. The gases and the solid's free atoms are in each method, in Gaussians, with rev-vdW-DF2's vibrations. The atoms condense by their elements' measured enthalpies of sublimation (CRC Handbook, 2000), and a compound forms from its elements in rev-vdW-DF2. It has no spin–orbit coupling, whose lowering of a heavy atom would put deposition further downhill. No rate or simulation uses it. Against the tabulated enthalpies of 12 reductions of gaseous halides and oxides by H₂, the mean absolute error was 0.46 eV (20% of the mean size) in ωB97M-V, 0.55 (23%) in ωB97M(2) and 0.35 (15%) in CCSD(T). So ωB97M-V missed our pass mark (0.5 eV and 15%). On the 26 reactions by which the slabs' methods were checked, the mean absolute error was 0.72 eV (21% of the mean size) in ωB97M-V, 0.85 (25%) in ωB97M(2) and 0.32 (9.4%) in CCSD(T). On the 3 that burn ligands, the mean absolute error was 1.68 eV (2.7% of the mean size) in ωB97M-V, 1.68 (2.7%) in ωB97M(2) and 0.32 (2.1%) in CCSD(T) (on the 1 that gave a value). No scored case had Rh or Ir.", "enthalpy_at_25_°C_eV": {"CCSD(T)": -116.08, "ωB97M-V": -125.54, "ωB97M(2)": -123.9}}}, "doses": [{"dose": "Ru(MeCp)2", "sum": "Ru(MeCp)2(g) → Ru(s) + 2 CCHCHCHC* + 1/2 CCHCHC* + 7/2 H2(g)", "steps": [{"step": "Ru(MeCp)2(g) → Ru(MeCp)2*", "rev-vdW-DF2": [-1.3, 0.0, 3.7, 3.7, 3.6], "r²SCAN+rVV10": [-1.64, 0.0, 3.7, 3.7, 3.6], "optB88-vdW": [-1.27, 0.0, 3.7, 3.7, 3.6], "RPBE": [0.49, 0.49, -5.9, -4.9, -4.1]}, {"step": "Ru(MeCp)2* → Ru(cyclo[C(CH2)CHCHCHCH])(MeCp)* + H*", "rev-vdW-DF2": [-1.96, 0.43, 9.8, 10.5, 10.9], "r²SCAN+rVV10": [-2.13, 0.41, 10.1, 10.7, 11.1], "optB88-vdW": [-1.8, 0.55, 8.6, 9.5, 10.1], "RPBE": [-0.96, 0.7, 7.0, 8.1, 8.9], "bonds_at_the_saddle": "C–H 1.44 Å", "log10_prefactor": 14.3}, {"step": "Ru(cyclo[C(CH2)CHCHCHCH])(MeCp)* → Ru(MeCp)* + cyclo[C(CH2)CHCHCHCH]*", "rev-vdW-DF2": [0.05, 12.6, 12.7, 12.8], "r²SCAN+rVV10": [-0.92, 0.05, 12.6, 12.7, 12.8], "optB88-vdW": [-0.96, 0.0, 13.0, 13.1, 13.1], "RPBE": [-1.08, 0.11, 12.0, 12.2, 12.4], "bonds_at_the_saddle": "Ru–C 2.47 Å", "log10_prefactor": 13.2}, {"step": "Ru(MeCp)* → Ru(cyclo[C(CH2)CHCHCHCH])* + H*", "rev-vdW-DF2": [-0.07, 0.76, 5.6, 6.7, 7.6], "r²SCAN+rVV10": [-0.21, 0.75, 5.7, 6.8, 7.6], "optB88-vdW": [0.14, 0.87, 4.4, 5.8, 6.7], "RPBE": [0.47, 1.12, 1.8, 3.6, 4.9], "bonds_at_the_saddle": "C–H 1.58 Å", "log10_prefactor": 13.4}, {"step": "Ru(cyclo[C(CH2)CHCHCHCH])* → Ru* + cyclo[C(CH2)CHCHCHCH]*", "note": "Its top is the highest of several saddles.", "rev-vdW-DF2": [-0.51, 0.46, 8.4, 9.2, 9.7], "r²SCAN+rVV10": [-0.44, 0.58, 7.1, 8.1, 8.8], "optB88-vdW": [-0.52, 0.46, 8.4, 9.2, 9.7], "RPBE": [-0.16, 0.91, 3.7, 5.3, 6.4], "bonds_at_the_saddle": "Ru–C 2.29 Å", "log10_prefactor": 13.3}, {"step": "cyclo[C(CH2)CHCHCHCH]* → cyclo[C(CH)CHCHCHCH]* + H*", "times": "2", "rev-vdW-DF2": [0.16, 0.71, 6.9, 7.9, 8.7], "r²SCAN+rVV10": [0.09, 0.68, 7.2, 8.3, 9.0], "optB88-vdW": [0.31, 0.84, 5.5, 6.8, 7.7], "RPBE": [0.31, 0.84, 5.5, 6.8, 7.7], "bonds_at_the_saddle": "C–H 1.62 Å", "log10_prefactor": 14.2}, {"step": "cyclo[C(CH)CHCHCHCH]* → cyclo[C(C)CHCHCHCH]* + H*", "times": "2", "rev-vdW-DF2": [-0.27, 0.37, 10.2, 10.8, 11.1], "r²SCAN+rVV10": [-0.32, 0.36, 10.3, 10.8, 11.2], "optB88-vdW": [-0.22, 0.42, 9.7, 10.3, 10.8], "RPBE": [-0.23, 0.4, 9.9, 10.5, 10.9], "bonds_at_the_saddle": "C–H 1.60 Å", "log10_prefactor": 14.0}, {"step": "cyclo[C(C)CHCHCHCH]* → cyclo[C(C)CCHCHCH]* + H*", "times": "2", "rev-vdW-DF2": [0.26, 0.84, 5.8, 7.1, 8.0], "r²SCAN+rVV10": [0.22, 0.84, 5.8, 7.1, 8.1], "optB88-vdW": [0.33, 0.91, 5.1, 6.5, 7.5], "RPBE": [0.34, 0.91, 5.0, 6.5, 7.5], "bonds_at_the_saddle": "C–H 1.65 Å", "log10_prefactor": 14.5}, {"step": "cyclo[C(C)CCHCHCH]* → CCHCHCHCC*", "times": "2", "rev-vdW-DF2": [-0.43, 0.79, 5.7, 7.2, 8.3], "r²SCAN+rVV10": [-0.51, 0.86, 5.1, 6.7, 7.8], "optB88-vdW": [-0.42, 0.69, 6.8, 8.1, 9.0], "RPBE": [-0.47, 0.46, 9.3, 10.2, 10.8], "bonds_at_the_saddle": "C–C 1.97 Å", "log10_prefactor": 14.2}, {"step": "CCHCHCHCC* → CCHCHCHC* + C*", "times": "2", "rev-vdW-DF2": [-0.71, 0.91, 3.8, 5.5, 6.6], "r²SCAN+rVV10": [-0.85, 1.0, 2.9, 4.7, 6.0], "optB88-vdW": [-0.72, 0.81, 4.9, 6.4, 7.4], "RPBE": [-0.7, 0.65, 6.6, 7.8, 8.6], "bonds_at_the_saddle": "C–C 2.04 Å", "log10_prefactor": 13.5}, {"step": "C* + H* → CH*", "times": "1/2", "rev-vdW-DF2": [-0.05, 0.79, 4.9, 6.4, 7.5], "r²SCAN+rVV10": [0.04, 0.86, 4.2, 5.8, 7.0], "optB88-vdW": [-0.11, 0.79, 5.0, 6.4, 7.5], "RPBE": [-0.12, 0.78, 5.1, 6.6, 7.6], "bonds_at_the_saddle": "C–H 1.62 Å", "log10_prefactor": 13.4}, {"step": "CH* + C* → CHC*", "times": "1/2", "rev-vdW-DF2": [0.3, 1.35, -1.4, 1.1, 2.9], "r²SCAN+rVV10": [0.41, 1.48, -2.8, 0.0, 1.9], "optB88-vdW": [0.32, 1.36, -1.5, 1.1, 2.8], "RPBE": [0.26, 1.31, -0.9, 1.5, 3.2], "bonds_at_the_saddle": "C–C 2.12 Å", "log10_prefactor": 13.0}, {"step": "CHC* + C* → CCHC*", "times": "1/2", "rev-vdW-DF2": [0.33, 1.23, 0.0, 2.3, 3.9], "r²SCAN+rVV10": [0.47, 1.34, -1.1, 1.4, 3.1], "optB88-vdW": [0.3, 1.25, -0.1, 2.2, 3.8], "RPBE": [0.27, 1.23, 0.1, 2.3, 3.9], "bonds_at_the_saddle": "C–C 1.90 Å", "log10_prefactor": 13.1}, {"step": "CCHC* + H* → CHCHC*", "times": "1/2", "rev-vdW-DF2": [-0.09, 0.56, 7.3, 8.3, 9.1], "r²SCAN+rVV10": [-0.06, 0.6, 6.9, 8.0, 8.8], "optB88-vdW": [-0.17, 0.56, 7.3, 8.4, 9.1], "RPBE": [-0.14, 0.56, 7.3, 8.4, 9.1], "bonds_at_the_saddle": "C–H 1.67 Å", "log10_prefactor": 13.3}, {"step": "CHCHC* + C* → CCHCHC*", "times": "1/2", "rev-vdW-DF2": [-0.28, 1.02, 2.0, 3.9, 5.3], "r²SCAN+rVV10": [-0.14, 1.16, 0.5, 2.7, 4.2], "optB88-vdW": [-0.3, 1.04, 1.8, 3.8, 5.1], "RPBE": [-0.34, 1.01, 2.1, 4.0, 5.4], "bonds_at_the_saddle": "C–C 2.00 Å", "log10_prefactor": 12.9}, {"step": "2 H* → H2*, with no saddle by assumption", "times": "7/2", "note": "Many starts of H2* fell apart as they relaxed on the learned potential PET-MAD, so the simulation lets it split and rejoin with no saddle, beside any path that has one. DFT didn't test that.", "reaction_energy_eV": {"rev-vdW-DF2": 0.71, "r²SCAN+rVV10": 0.77, "optB88-vdW": 0.67, "RPBE": 0.66}}, {"step": "H2* → H2(g)", "times": "7/2", "rev-vdW-DF2": [0.52, 0.52, 9.1, 9.9, 10.5], "r²SCAN+rVV10": [0.69, 0.69, 7.3, 8.5, 9.3], "optB88-vdW": [0.44, 0.44, 9.9, 10.6, 11.1], "RPBE": [0.28, 0.28, 11.6, 12.0, 12.3], "log10_prefactor": 14.5}, {"step": "Ru* → Ru(s)", "reaction_energy_eV": {"rev-vdW-DF2": -1.34, "r²SCAN+rVV10": -1.37, "optB88-vdW": -1.26, "RPBE": -1.24}}]}, {"dose": "O3", "sum": "2 CCHCHCHC* + 1/2 CCHCHC* + 31 O3(g) → 12 CO2(g) + 7/2 H2(g) + 31 O2(g) + 7 O*", "steps": [{"step": "CCHCHCHC* → CCHCCHC* + H*", "times": "2", "rev-vdW-DF2": [0.57, 1.16, 2.6, 4.5, 5.8], "r²SCAN+rVV10": [0.56, 1.18, 2.4, 4.2, 5.6], "optB88-vdW": [0.7, 1.29, 1.2, 3.3, 4.8], "RPBE": [0.69, 1.28, 1.4, 3.4, 4.9], "bonds_at_the_saddle": "C–H 1.55 Å", "log10_prefactor": 14.6}, {"step": "CCHCCHC* → CCHC* + CHC*", "times": "2", "rev-vdW-DF2": [0.12, 1.18, 1.5, 3.7, 5.2], "r²SCAN+rVV10": [0.03, 1.19, 1.4, 3.6, 5.1], "optB88-vdW": [0.18, 1.19, 1.4, 3.5, 5.0], "RPBE": [0.13, 1.2, 1.3, 3.5, 5.0], "bonds_at_the_saddle": "C–C 2.12 Å", "log10_prefactor": 14.0}, {"step": "CCHCHC* → CHCHC* + C*", "times": "1/2", "rev-vdW-DF2": [0.28, 1.3, -0.4, 1.9, 3.6], "r²SCAN+rVV10": [0.14, 1.3, -0.4, 2.0, 3.6], "optB88-vdW": [0.3, 1.33, -0.7, 1.7, 3.4], "RPBE": [0.34, 1.35, -1.0, 1.5, 3.2], "bonds_at_the_saddle": "C–C 2.00 Å", "log10_prefactor": 13.4}, {"step": "O3(g) → O2* + O*", "times": "31", "note": "No minimum was found for O3*, whose pieces stand for it.", "rev-vdW-DF2": [-5.37, 0.0, 5.1, 5.0, 5.0], "r²SCAN+rVV10": [-5.83, 0.0, 5.1, 5.0, 5.0], "optB88-vdW": [-5.46, 0.0, 5.1, 5.0, 5.0], "RPBE": [-4.38, 0.0, 5.1, 5.0, 5.0]}, {"step": "CHCHC* → CCHC* + H*", "times": "1/2", "rev-vdW-DF2": [0.09, 0.65, 7.6, 8.6, 9.3], "r²SCAN+rVV10": [0.06, 0.66, 7.5, 8.5, 9.2], "optB88-vdW": [0.17, 0.73, 6.7, 7.9, 8.7], "RPBE": [0.14, 0.7, 7.0, 8.1, 8.9], "bonds_at_the_saddle": "C–H 1.67 Å", "log10_prefactor": 14.3}, {"step": "CCHC* → CHC* + C*", "times": "5/2", "rev-vdW-DF2": [-0.33, 0.91, 4.3, 5.9, 7.1], "r²SCAN+rVV10": [-0.47, 0.86, 4.7, 6.3, 7.4], "optB88-vdW": [-0.3, 0.95, 3.9, 5.6, 6.8], "RPBE": [-0.27, 0.96, 3.7, 5.5, 6.7], "bonds_at_the_saddle": "C–C 1.90 Å", "log10_prefactor": 13.9}, {"step": "CHC* + O* → CHCO*", "times": "9/2", "rev-vdW-DF2": [0.84, 2.14, -9.6, -5.6, -2.8], "r²SCAN+rVV10": [0.98, 2.37, -12.0, -7.6, -4.5], "optB88-vdW": [0.85, 2.1, -9.2, -5.3, -2.5], "RPBE": [0.65, 2.05, -8.7, -4.9, -2.2], "bonds_at_the_saddle": "C–O 1.81 Å", "log10_prefactor": 13.2}, {"step": "CHCO* → CO* + CH*", "times": "9/2", "rev-vdW-DF2": [-0.89, 0.36, 10.0, 10.6, 11.1], "r²SCAN+rVV10": [-0.95, 0.43, 9.3, 10.1, 10.6], "optB88-vdW": [-0.99, 0.34, 10.2, 10.8, 11.3], "RPBE": [-1.11, 0.26, 11.1, 11.5, 11.9], "bonds_at_the_saddle": "C–C 1.74 Å", "log10_prefactor": 13.8}, {"step": "O2* → O2(g)", "times": "31", "rev-vdW-DF2": [1.0, 1.0, 5.8, 7.5, 8.7], "r²SCAN+rVV10": [0.82, 0.82, 7.7, 9.1, 10.1], "optB88-vdW": [1.02, 1.02, 5.5, 7.3, 8.5], "RPBE": [0.36, 0.36, 12.6, 13.1, 13.1], "log10_prefactor": 16.3}, {"step": "CH* → C* + H*", "times": "9/2", "rev-vdW-DF2": [0.05, 0.84, 5.2, 6.6, 7.6], "r²SCAN+rVV10": [-0.04, 0.82, 5.4, 6.8, 7.8], "optB88-vdW": [0.11, 0.9, 4.6, 6.1, 7.2], "RPBE": [0.12, 0.9, 4.7, 6.2, 7.2], "bonds_at_the_saddle": "C–H 1.62 Å", "log10_prefactor": 14.1}, {"step": "C* + O* → CO*", "times": "15/2", "rev-vdW-DF2": [0.25, 2.28, -10.4, -6.1, -3.2], "r²SCAN+rVV10": [0.44, 2.51, -12.7, -8.1, -4.8], "optB88-vdW": [0.18, 2.3, -10.6, -6.3, -3.3], "RPBE": [-0.21, 2.21, -9.6, -5.5, -2.6], "bonds_at_the_saddle": "C–O 1.77 Å", "log10_prefactor": 13.9}, {"step": "CO* + O* → CO2*", "times": "12", "rev-vdW-DF2": [1.39, 1.67, -4.9, -1.8, 0.4], "r²SCAN+rVV10": [1.45, 1.85, -6.7, -3.3, -0.9], "optB88-vdW": [1.46, 1.68, -5.0, -1.9, 0.3], "RPBE": [1.5, 1.68, -4.9, -1.8, 0.3], "bonds_at_the_saddle": "O–C 1.69 Å", "log10_prefactor": 12.9}, {"step": "CO2* → CO2(g)", "times": "12", "rev-vdW-DF2": [0.5, 0.5, 10.9, 11.8, 12.4], "r²SCAN+rVV10": [0.74, 0.74, 8.3, 9.7, 10.6], "optB88-vdW": [0.45, 0.45, 11.4, 12.2, 12.8], "RPBE": [-0.37, 0.0, 13.0, 13.1, 13.1], "log10_prefactor": 16.2}, {"step": "2 H* → H2*, with no saddle by assumption", "times": "7/2", "values": "as above"}, {"step": "H2* → H2(g)", "times": "7/2", "values": "as above"}]}, {"dose": "H2", "sum": "7 H2(g) + 7 O* → 7 H2O(g)", "steps": [{"step": "H2(g) → H2*", "times": "7", "rev-vdW-DF2": [-0.52, 0.0, 5.8, 5.7, 5.7], "r²SCAN+rVV10": [-0.69, 0.0, 5.8, 5.7, 5.7], "optB88-vdW": [-0.44, 0.0, 5.8, 5.7, 5.7], "RPBE": [-0.28, 0.0, 5.8, 5.7, 5.7]}, {"step": "H2* → 2 H*, with no saddle by assumption", "times": "7", "note": "Many starts of H2* fell apart as they relaxed on the learned potential PET-MAD, so the simulation lets it split and rejoin with no saddle, beside any path that has one. DFT didn't test that.", "reaction_energy_eV": {"rev-vdW-DF2": -0.71, "r²SCAN+rVV10": -0.77, "optB88-vdW": -0.67, "RPBE": -0.66}}, {"step": "H* + O* → OH*", "times": "14", "rev-vdW-DF2": [0.73, 1.64, -3.7, -0.7, 1.5], "r²SCAN+rVV10": [0.81, 1.77, -5.1, -1.8, 0.5], "optB88-vdW": [0.7, 1.64, -3.7, -0.7, 1.5], "RPBE": [0.67, 1.62, -3.5, -0.5, 1.6], "bonds_at_the_saddle": "O–H 1.33 Å", "log10_prefactor": 13.8}, {"step": "2 OH* → H2O* + O*", "times": "7", "rev-vdW-DF2": [-0.2, 0.33, 9.9, 10.3, 10.6], "r²SCAN+rVV10": [-0.18, 0.43, 8.9, 9.5, 10.0], "optB88-vdW": [-0.21, 0.33, 9.9, 10.4, 10.7], "RPBE": [-0.39, 0.18, 11.5, 11.7, 11.8], "bonds_at_the_saddle": "O–H 1.30 Å, H–O 1.16 Å", "log10_prefactor": 13.3}, {"step": "H2O* → H2O(g)", "times": "7", "rev-vdW-DF2": [0.61, 0.61, 9.0, 9.9, 10.6], "r²SCAN+rVV10": [0.74, 0.74, 7.6, 8.8, 9.6], "optB88-vdW": [0.61, 0.61, 9.0, 10.0, 10.6], "RPBE": [0.17, 0.17, 13.0, 13.1, 13.1], "log10_prefactor": 15.3}]}]}, "competing_reactions": {"fastest_steps_of_each_reactant_and_ligand": {"Ru(MeCp)2*": [{"step": "Ru(MeCp)2* → Ru(cyclo[C(CH2)CHCHCHCH])(MeCp)* + H*", "values": "as above"}, {"step": "Ru(MeCp)2* → Ru(MeCp)2(g)", "rev-vdW-DF2": [1.3, 1.3, 3.5, 5.9, 7.5], "r²SCAN+rVV10": [1.64, 1.64, -0.1, 2.9, 5.0], "optB88-vdW": [1.27, 1.27, 3.9, 6.2, 7.8], "RPBE": [-0.49, 0.0, 13.0, 13.1, 13.1], "log10_prefactor": 17.3}, {"step": "Ru(MeCp)2* + O* → Ru(MeCp)* + cyclo[C(CH3)(O)CHCHCHCH]*", "note": "Its top isn't a converged saddle, but is held where a learned potential's was.", "rev-vdW-DF2": [-0.83, 2.6, 4.4, 5.7], "r²SCAN+rVV10": [-0.84, 1.05, 1.3, 3.4, 4.8], "optB88-vdW": [-0.84, 0.74, 4.6, 6.1, 7.1], "RPBE": [-0.42, 0.53, 6.9, 8.0, 8.7], "log10_prefactor": 12.6}], "H2*": [{"step": "H2* → 2 H*", "rev-vdW-DF2": [-0.71, 0.04, 13.0, 13.1, 13.1], "r²SCAN+rVV10": [-0.77, 0.02, 13.0, 13.1, 13.1], "optB88-vdW": [-0.67, 0.05, 13.0, 13.1, 13.1], "RPBE": [-0.66, 0.04, 13.0, 13.1, 13.1], "bonds_at_the_saddle": "H–H 1.18 Å", "log10_prefactor": 13.4}, {"step": "H2* → H2(g)", "values": "as above"}], "(MeCp)*": [{"step": "(MeCp)* → cyclo[C(CH2)CHCHCHCH]* + H*", "rev-vdW-DF2": [-0.59, 0.21, 11.7, 11.9, 12.0], "r²SCAN+rVV10": [-0.67, 0.18, 12.0, 12.1, 12.3], "optB88-vdW": [-0.52, 0.29, 10.8, 11.1, 11.4], "RPBE": [-0.42, 0.35, 10.2, 10.7, 11.0], "bonds_at_the_saddle": "C–H 1.46 Å", "log10_prefactor": 13.7}, {"step": "(MeCp)* + O* → cyclo[C(CH2)CHCHCHCH]* + OH*", "rev-vdW-DF2": [0.14, 1.25, 0.6, 2.7, 4.2], "r²SCAN+rVV10": [0.14, 1.34, -0.4, 1.9, 3.5], "optB88-vdW": [0.17, 1.32, -0.1, 2.1, 3.7], "RPBE": [0.25, 1.36, -0.6, 1.7, 3.3], "bonds_at_the_saddle": "C–H 1.38 Å, H–O 1.35 Å", "log10_prefactor": 13.7}]}, "the_precursor_alone": {"about": "One dose and purge of the precursor on the clean face at 400 °C, in rev-vdW-DF2's simulation.", "gases_given_off_less_taken_up_per_nm2": {"H2(g)": 5.3, "Ru(MeCp)2(g)": -1.5}, "left_on_each_nm2": {"CCHCHCHC*": 2.9, "CCHCHC*": 0.69, "CCHC*": 0.17}, "one_of_its_routes": "Ru(MeCp)2(g) → Ru(s) + 2 CCHCHCHC* + 1/2 CCHCHC* + 7/2 H2(g)", "steps": [{"step": "Ru(MeCp)2(g) → Ru(MeCp)2*", "values": "as above"}, {"step": "Ru(MeCp)2* → Ru(cyclo[C(CH2)CHCHCHCH])(MeCp)* + H*", "values": "as above"}, {"step": "Ru(cyclo[C(CH2)CHCHCHCH])(MeCp)* → Ru(MeCp)* + cyclo[C(CH2)CHCHCHCH]*", "values": "as above"}, {"step": "Ru(MeCp)* → Ru(cyclo[C(CH2)CHCHCHCH])* + H*", "values": "as above"}, {"step": "Ru(cyclo[C(CH2)CHCHCHCH])* → Ru* + cyclo[C(CH2)CHCHCHCH]*", "values": "as above"}, {"step": "cyclo[C(CH2)CHCHCHCH]* → cyclo[C(CH)CHCHCHCH]* + H*", "times": "2", "values": "as above"}, {"step": "cyclo[C(CH)CHCHCHCH]* → cyclo[C(C)CHCHCHCH]* + H*", "times": "2", "values": "as above"}, {"step": "cyclo[C(C)CHCHCHCH]* → cyclo[C(C)CCHCHCH]* + H*", "times": "2", "values": "as above"}, {"step": "cyclo[C(C)CCHCHCH]* → CCHCHCHCC*", "times": "2", "values": "as above"}, {"step": "CCHCHCHCC* → CCHCHCHC* + C*", "times": "2", "values": "as above"}, {"step": "C* + H* → CH*", "times": "1/2", "values": "as above"}, {"step": "CH* + C* → CHC*", "times": "1/2", "values": "as above"}, {"step": "CHC* + C* → CCHC*", "times": "1/2", "values": "as above"}, {"step": "CCHC* + H* → CHCHC*", "times": "1/2", "values": "as above"}, {"step": "CHCHC* + C* → CCHCHC*", "times": "1/2", "values": "as above"}, {"step": "2 H* → H2*, with no saddle by assumption", "times": "7/2", "values": "as above"}, {"step": "H2* → H2(g)", "times": "7/2", "values": "as above"}, {"step": "Ru* → Ru(s)", "values": "as above"}]}, "by_thermodynamics": {"about": "Each reactant's most favourable overall reaction by itself or with the film, whatever its rate, among the calculated solids and this network's gases, by rev-vdW-DF2's free energy at 300 °C.", "Ru(MeCp)2": {"reaction": "Ru(MeCp)2(g) → Ru(s) + 17/2 C(s) + 7/2 CH4(g)", "electronic energy, and free energy at 200, 300 and 400 °C with each gas at 1 bar, in eV": {"rev-vdW-DF2": [-4.5, -6.02, -6.3, -6.57], "r²SCAN+rVV10": [-4.58, -6.1, -6.38, -6.65], "optB88-vdW": [-4.69, -6.21, -6.49, -6.76], "RPBE": [-3.43, -4.95, -5.23, -5.5]}, "agreement": "The functionals agree on the sign at 300 °C, where they differ by up to 1.26 eV, or 21% of its mean size."}, "O3": {"reaction": "3/2 Ru(s) + O3(g) → 3/2 RuO2(s)", "electronic energy, and free energy at 200, 300 and 400 °C with each gas at 1 bar, in eV": {"rev-vdW-DF2": [-6.59, -5.51, -5.3, -5.09], "r²SCAN+rVV10": [-7.4, -6.32, -6.11, -5.9], "optB88-vdW": [-7.05, -5.96, -5.75, -5.54], "RPBE": [-5.23, -4.15, -3.94, -3.73]}, "agreement": "The functionals agree on the sign at 300 °C, where they differ by up to 2.17 eV, or 41% of its mean size."}, "H2": "none"}, "decomposition_in_the_gas": {"method": "Single points in Gaussian bases in our DFT code, on PBE0-D3(BJ) structures, for the single steps that a search with the learned potential OrbMol-v2 found likeliest. Saddles have transition-state theory's rates, and bonds that break without one a ceiling, from rejoining at every collision. The rates are for 10 Pa of the vapour in 100 Pa of N2, and are forward ones alone, so less is lost where the products rejoin. Surfaces, chains and routes of several steps aren't counted, and can be far faster. Against 5 measured rates of silanes' and aluminium alkyls' eliminations at high pressure, the rates were off by a mean factor of 18.1 in ωB97M-V, 19.8 in PBE0-D3(BJ) and 86.0 in r²SCAN-D4. As free-energy barriers, in ωB97M-V, 8 differences between them of over 0.2 eV (0.68 on average) were 29% off, and 100% had the right sign. So ωB97M-V missed our pass mark (tenfold, with differences under 50% off and 85% right in sign). No transition metal's rate was checked, nor the slowing at low pressure. These rates aren't in the simulation.", "Ru(MeCp)2": {"fastest_at_400_°C": "Ru(MeCp)2 → Ru(cyclo[C(CH2)CHCHCHCH])(MeCp) + H", "log10 of a ceiling on the calculated channels' forward rate per second at 200, 300 and 400 °C": {"ωB97M-V": [-26.0, -18.5, -13.2], "PBE0-D3(BJ)": [-24.1, -16.9, -11.9], "r²SCAN-D4": [-22.9, -16.0, -11.0], "ωB97M(2)": [-25.9, -18.4, -13.2], "CCSD(T)": [-25.8, -18.4, -13.1]}}, "O3": {"fastest_at_400_°C": "O3 → O2 + O", "log10 of a ceiling on the calculated channels' forward rate per second at 200, 300 and 400 °C": {"ωB97M-V": [0.5, 1.8, 2.7], "PBE0-D3(BJ)": [0.5, 1.8, 2.7], "r²SCAN-D4": [-1.4, 0.2, 1.4], "ωB97M(2)": [0.3, 1.6, 2.5], "CCSD(T)": [-1.6, 0.1, 1.3]}}, "H2": {"fastest_at_400_°C": "H2 → 2 H", "log10 of a ceiling on the calculated channels' forward rate per second at 200, 300 and 400 °C": {"ωB97M-V": [-39.8, -31.6, -25.8], "PBE0-D3(BJ)": [-38.0, -30.1, -24.5], "r²SCAN-D4": [-39.4, -31.3, -25.6], "ωB97M(2)": [-39.8, -31.6, -25.8], "CCSD(T)": [-40.2, -31.9, -26.1]}}}}, "simulated_growth": {"about": "Simulated every 25 °C. Growth is the metal's atoms a nm² in the last cycle, and counts from 0.15. It's unlimited, as in chemical vapour deposition, if it's over 30 or if a dose of the precursor by itself still deposits over a quarter as much after 200 to 1,900 s of it, on the shared steps, which lack any traps or routes that this cycle's add. That deposit may then still be changing, by tenfold or more. What one reactant deposits otherwise is named at about that share, and etching is a net loss of the metal. Such rates assume an endless supply of gas. Self-limited growth needn't be saturated, since the cycle may clear the residues that stop a reactant by itself. A window is where growth is self-limited, the metal's share of the deposit is within 9 at.% of the film's, the precursor doesn't go on depositing with its residues, and no foreign solid is named. One is named only if it's favoured at the end of every dose (in unlimited growth, of the precursor's), among the elements and the incomplete set of compounds, nearly all binary, that were calculated. The face also has to hold over one atom a nm² of each of its foreign elements, even if only in whole ligands, so a solid may be favoured within a window too. Of several, the one that gains most for each of its atoms is named, though another may be more stable. All four functionals put every checked deposition from a halide, a carbonyl or RuO4 too far uphill, by about half of its enthalpy's mean size, so a lack of growth, or etching, may be false even where they agree.", "doubt": "The precursor's carbon has no sink in the model's main runs, so any that stays shuts the face, and limits the growth by assumption. A lack of deposition by the precursor alone, or a window's upper end, is therefore no sign that it's stable. In the other limit, if its carbon can also become graphite with no barrier, which may be too easy, the precursor alone first goes on depositing at 375 °C in rev-vdW-DF2. Only bare C atoms and chains become graphite, so any other fragments can jam the face, and delay that by over 100 K. Up to 400 °C the film is etched as RuO4 in only some functionals (350 to 400 °C in RPBE), so that may be their error. Whether rev-vdW-DF2 has a window rests on which adsorbates are assumed to crowd each other.", "rev-vdW-DF2": {"outcomes": {"50 to 125 °C": "no growth of Ru, with solid RuO2 favoured", "150 to 175 °C": "no growth of Ru", "200 to 650 °C": "self-limited growth"}, "°C": [100, 150, 200, 250, 300, 350, 400], "Ru in a cycle": [0, 0, 0.86, 1.5, 1.5, 1.5, 1.4], "Ru from the precursor alone, with no sink for its carbon": [0, 0, 0, 0, 0, 0, 0], "Ru from the precursor alone, if its residues can form solids, and its carbon graphite, with no barrier": [0, 0, 0, 0, 0, 0, 1.8], "C left in broken ligands by its first dose": [16, 17, 18, 18, 18, 18, 18], "at_175_°C_where_the_cycles_give_no_growth": {"left_on_each_nm2": {"O*": 8.6, "CCHCHCHC*": 3.1, "C*": 0.49, "H*": 0.1}, "most_limiting_step": "CCHCCHC* → CCHC* + CHC*, in the dose and purge of O3. Its barrier on the bare face is 1.18 eV. Made ten times faster both ways, it raises the growth a few cycles later from 0.14 to 0.47, the most of 34 tried that pile up no residue. Over the last 20 of 200 more cycles the mean growth is 0.47 with that haste, and 0.14 without."}}, "r²SCAN+rVV10": {"outcomes": {"50 to 175 °C": "no growth of Ru, with solid RuO2 favoured", "200 °C": "no growth of Ru", "225 to 650 °C": "self-limited growth"}, "°C": [100, 150, 200, 250, 300, 350, 400], "Ru in a cycle": [0, 0, 0.12, 1.5, 1.5, 1.5, 1.5], "Ru from the precursor alone, with no sink for its carbon": [0, 0, 0, 0, 0, 0, 0], "Ru from the precursor alone, if its residues can form solids, and its carbon graphite, with no barrier": [0, 0.013, 0, 0, 0, 0, 0], "C left in broken ligands by its first dose": [18, 18, 17, 18, 18, 18, 18], "at_200_°C_where_the_cycles_give_no_growth": {"left_on_each_nm2": {"O*": 9.8, "CCHCHCHC*": 3.2, "H*": 1.5, "C*": 0.36}, "most_limiting_step": "CCHCCHC* → CCHC* + CHC*, in the dose and purge of O3. Its barrier on the bare face is 1.19 eV. Made ten times faster both ways, it raises the growth a few cycles later from 0.12 to 0.63, the most of 32 tried that pile up no residue. Over the last 20 of 200 more cycles the mean growth is 0.63 with that haste, and 0.12 without."}}, "optB88-vdW": {"outcomes": {"50 to 150 °C": "no growth of Ru, with solid RuO2 favoured", "175 °C": "no growth of Ru", "200 to 650 °C": "self-limited growth"}, "°C": [100, 150, 200, 250, 300, 350, 400], "Ru in a cycle": [0, 0, 0.24, 1.5, 1.5, 1.4, 1.3], "Ru from the precursor alone, with no sink for its carbon": [0, 0, 0, 0, 0, 0, 0], "Ru from the precursor alone, if its residues can form solids, and its carbon graphite, with no barrier": [0, 0, 0, 0, 0, 0, 2.2], "C left in broken ligands by its first dose": [16, 16, 17, 18, 18, 18, 17], "at_175_°C_where_the_cycles_give_no_growth": {"left_on_each_nm2": {"O*": 10, "CCHCHCHC*": 3.5, "C*": 0.12}, "most_limiting_step": "CCHCCHC* → CCHC* + CHC*, in the dose and purge of O3. Its barrier on the bare face is 1.19 eV. Made ten times faster both ways, it raises the growth a few cycles later from 0.037 to 0.14, the most of 33 tried that pile up no residue. Over the last 20 of 200 more cycles the mean growth is 0.14 with that haste, and 0.037 without."}}, "RPBE": {"outcomes": {"50 to 150 °C": "no growth of Ru, with solid RuO2 favoured", "175 to 325 °C": "no growth of Ru", "350 to 650 °C": "etching"}, "°C": [100, 150, 200, 250, 300, 350, 400], "Ru in a cycle": [0, 0, 0, 0, 0, -0.17, -1.1], "Ru from the precursor alone, with no sink for its carbon": [0, 0, 0, 0, 0, 0, 0], "Ru from the precursor alone, if its residues can form solids, and its carbon graphite, with no barrier": [0, 0, 0, 0, 0, 0, 0], "C left in broken ligands by its first dose": [0, 0, 0, 0, 0, 0, 0], "at_325_°C_where_the_cycles_give_no_growth": {"left_on_each_nm2": {"O*": 3.6}}}, "rev-vdW-DF2, if every adsorbate crowds every other": {"50 to 175 °C": "no growth of Ru, with solid RuO2 favoured", "200 to 250 °C": "no growth of Ru", "275 to 425 °C": "no growth of Ru, with solid C favoured", "450 to 525 °C": "self-limited growth, with solid C favoured", "550 to 650 °C": "self-limited growth"}}, "one_simulated_cycle": {"about": "Cycle 3 of rev-vdW-DF2's simulation at 300 °C, on each nm². Only the largest amounts are given.", "doses": [{"dose": "Ru(MeCp)2", "gases_given_off_less_taken_up": {"H2(g)": 5.6, "Ru(MeCp)2(g)": -1.5}, "left_after_its_purge": {"O*": 3.7, "CCHCHCHC*": 1.9, "CCHCHC*": 1.1, "CCHCCHC*": 0.71}}, {"dose": "O3", "gases_given_off_less_taken_up": {"O2(g)": 24000000, "O3(g)": -16000000, "CO2(g)": 18, "H2(g)": 4.3, "H2O(g)": 0.48}, "left_after_its_purge": {"O*": 16}}, {"dose": "H2", "gases_given_off_less_taken_up": {"H2(g)": -12, "H2O(g)": 12}, "left_after_its_purge": {"O*": 3.7}}]}, "simulated_window_up_to_400_°C": {"rev-vdW-DF2": "200 to 400 °C", "r²SCAN+rVV10": "225 to 400 °C", "optB88-vdW": "200 to 400 °C", "RPBE": "none", "agreement": "The functionals disagree on whether there is one.", "rev-vdW-DF2, if every adsorbate crowds every other": "none", "what the precursor's own deposition leaves of each window if its carbon can also become graphite with no barrier": {"rev-vdW-DF2": "200 to 350 °C", "r²SCAN+rVV10": "225 to 400 °C", "optB88-vdW": "200 to 350 °C"}, "caveat": "Within rev-vdW-DF2's window, a long dose of the precursor by itself favours solid C. It might go on decomposing on that solid, which the model can't show, so a real window may end far lower.", "solids_within_a_cycle": "At 300 °C rev-vdW-DF2 favours solid C after Ru(MeCp)2, by 0.68 eV an atom; and RuO2 after O3, by 0.80 eV an atom. The model keeps such atoms on top, for another dose to remove, so a real film may be less pure, or that solid."}}